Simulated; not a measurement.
{"material": "amorphous Ba₂Lu₂O₅ on GaN", "family": "amorphous insulators on GaN and silicon carbide", "design": {"channel": "GaN", "host": "Lu", "guest": "Ba", "share": 0.5, "nitrogen": 0}, "what": "one cell of amorphous Ba₂Lu₂O₅", "formula": "Ba20Lu20O50", "method": "Quenched from the melt with the learned potential PET-MAD, which also gave the vibrations, and relaxed with its cell in r²SCAN (our DFT code). The gap with vibrations is from one snapshot, so its difference from the gap at rest is noisy. A gap is at Γ. It passes over one filled level for every 20 anions, and up to as many empty ones that are spread over fewer than ten atoms. The optical permittivity is from r²SCAN in VASP.", "check_against_measurements": {"summary": "Barriers for holes were compared with 18 photoemission values from three groups, mostly of simple oxides on GaN. A change of insulator within one group's values was 0.63 eV off, against 1.03 eV for predicting no change, but among the metal oxides alone it was hardly better than predicting no change. Barriers for electrons failed the same check (1.6 eV off, no better than no change), and oxynitrides, the interface's own dipole and the other properties are unchecked.", "properties": {"barrier for holes": {"bar": "missed, with an error in a change of 0.63 eV, where 0.5 was allowed and predicting no change gives 1.03", "least_change_taken_as_resolved": "0.65 eV"}}, "failed": {"barrier for electrons": "an error in a change of 1.63 eV, against a bar of 0.50 and 1.60 for predicting no change"}}, "known_limit": "Against 12 measured cases on GaN and SiC, ten of this method's conduction edges were within about 0.8 eV, as often high as low. MgO's was about 3 eV too low, and that of an oxide of Al and Ti 1.5 eV too high. So a change in the barrier for electrons between insulators was no better than predicting none.", "caveats": ["By our own rule, a cell is partly crystallised if its cations' strongest Bragg peak is over half a perfect crystal's. Glassy ones have 0.15 to 0.4 of it, and some lie between.", "The hybrid's gaps of these glasses can miss those of real films by about 2 eV either way. Silica's is 9.9 eV against a measured 8.9 (Afanas'ev and Stesmans, 2000), and MgO's barriers on GaN are 2.3 eV for holes and 0.1 for electrons, against a measured 1.2 and 2.8 (Supardan and colleagues, 2019)."], "quench_ps": 14.4, "partly_crystallised": false, "density_g_cm3": 6.636, "optical_permittivity_zz": 3.467, "gap_ev": {"r2scan": 2.906, "hse06": 3.907, "dielectric_dependent_pbe0": 4.958, "dielectric_dependent_pbe0_with_vibrations": 4.751}, "cations": {"Ba": {"anions_around": 5.6, "median_bond_angstrom": 2.712}, "Lu": {"anions_around": 5.1, "median_bond_angstrom": 2.178}}, "largest_force_left_ev_angstrom": 0.015, "structure_from_learned_potential": {"lattice_angstrom": [[12.041, 0.0, 0.0], [0.0, 12.041, 0.0], [0.0, 0.0, 12.041]], "sites_fractional": [["Lu", 0.0308, 0.766, 0.1757], ["Ba", 0.3723, 0.5444, 0.4764], ["Ba", 0.2936, 0.5025, 0.97], ["O", 0.4084, 0.3137, 0.0015], ["O", 0.3105, 0.825, 0.0667], ["O", 0.2488, 0.6179, 0.8021], ["O", 0.9215, 0.3966, 0.0775], ["O", 0.0515, 0.2811, 0.5498], ["Ba", 0.6766, 0.1132, 0.1026], ["O", 0.6879, 0.0467, 0.3159], ["Lu", 0.2346, 0.9313, 0.1849], ["O", 0.9199, 0.7726, 0.0319], ["O", 0.0701, 0.9304, 0.1037], ["O", 0.1633, 0.4835, 0.3946], ["Ba", 0.9159, 0.5798, 0.9473], ["O", 0.0508, 0.9434, 0.8296], ["O", 0.8187, 0.9006, 0.8264], ["O", 0.2915, 0.8399, 0.7633], ["O", 0.4732, 0.5636, 0.8909], ["Ba", 0.0701, 0.0698, 0.4771], ["O", 0.9926, 0.6937, 0.717], ["O", 0.7207, 0.5325, 0.8765], ["Ba", 0.4521, 0.7308, 0.1942], ["Lu", 0.974, 0.2938, 0.9524], ["Ba", 0.7378, 0.6081, 0.3722], ["O", 0.2941, 0.3102, 0.2625], ["O", 0.5937, 0.9491, 0.5236], ["Ba", 0.9145, 0.1993, 0.6902], ["O", 0.9117, 0.1326, 0.9834], ["Ba", 0.8106, 0.9096, 0.4229], ["O", 0.5153, 0.2146, 0.677], ["Lu", 0.2761, 0.2186, 0.9462], ["O", 0.4903, 0.6254, 0.634], ["Ba", 0.1417, 0.4337, 0.6859], ["O", 0.3055, 0.3415, 0.546], ["O", 0.2885, 0.3289, 0.7989], ["Ba", 0.6292, 0.222, 0.4243], ["O", 0.4741, 0.7672, 0.4298], ["O", 0.0257, 0.2804, 0.3233], ["Lu", 0.6098, 0.5694, 0.0069], ["O", 0.4614, 0.5342, 0.139], ["Ba", 0.0534, 0.1448, 0.1681], ["O", 0.1001, 0.6253, 0.0934], ["O", 0.2282, 0.671, 0.5447], ["O", 0.6155, 0.7466, 0.027], ["Ba", 0.2922, 0.8769, 0.4623], ["Lu", 0.7622, 0.7731, 0.1407], ["O", 0.7488, 0.5855, 0.1379], ["O", 0.1341, 0.2933, 0.0135], ["O", 0.7989, 0.2562, 0.5429], ["Lu", 0.1864, 0.3177, 0.417], ["Lu", 0.5593, 0.9281, 0.3508], ["O", 0.5153, 0.2105, 0.2365], ["Ba", 0.1552, 0.774, 0.9452], ["Lu", 0.9223, 0.9513, 0.9717], ["Lu", 0.4253, 0.6858, 0.7782], ["O", 0.2968, 0.0982, 0.8198], ["Lu", 0.5745, 0.7771, 0.5813], ["O", 0.6313, 0.3745, 0.0655], ["Lu", 0.1983, 0.9849, 0.7299], ["O", 0.1062, 0.8812, 0.6084], ["O", 0.5536, 0.8207, 0.7662], ["Lu", 0.1665, 0.7271, 0.6877], ["Ba", 0.8109, 0.5728, 0.6773], ["Lu", 0.9054, 0.349, 0.44], ["O", 0.2461, 0.0804, 0.5898], ["Ba", 0.1143, 0.4389, 0.1883], ["O", 0.9689, 0.3825, 0.8065], ["Ba", 0.0504, 0.6526, 0.4352], ["Ba", 0.5461, 0.3625, 0.8348], ["Lu", 0.7712, 0.4161, 0.1571], ["O", 0.2902, 0.0908, 0.0842], ["Ba", 0.4062, 0.9585, 0.9328], ["O", 0.8968, 0.5156, 0.4894], ["O", 0.8936, 0.7493, 0.2812], ["O", 0.7382, 0.7312, 0.5493], ["O", 0.1645, 0.808, 0.2939], ["O", 0.198, 0.0696, 0.3093], ["Lu", 0.9425, 0.8736, 0.7046], ["O", 0.6524, 0.8013, 0.2754], ["O", 0.5989, 0.0274, 0.9145], ["O", 0.7618, 0.3788, 0.3244], ["Lu", 0.3512, 0.1426, 0.2414], ["Lu", 0.6678, 0.8688, 0.9062], ["Ba", 0.6429, 0.0527, 0.6972], ["O", 0.4029, 0.9631, 0.2755], ["Lu", 0.3422, 0.2168, 0.6673], ["O", 0.8904, 0.9998, 0.5968], ["O", 0.7641, 0.93, 0.0568], ["Lu", 0.4736, 0.3599, 0.1515]]}, "structure_after_r2scan": {"lattice_angstrom": [[11.996, -0.152, 0.21], [-0.152, 12.116, 0.157], [0.21, 0.157, 12.137]], "sites_fractional": [["Lu", 0.0275, 0.7602, 0.1743], ["Ba", 0.3766, 0.5561, 0.4794], ["Ba", 0.2884, 0.5014, 0.9732], ["O", 0.4056, 0.3175, 0.0019], ["O", 0.3137, 0.8253, 0.0609], ["O", 0.2444, 0.6211, 0.8083], ["O", 0.9176, 0.3952, 0.0777], ["O", 0.051, 0.2888, 0.5533], ["Ba", 0.6821, 0.1115, 0.0999], ["O", 0.6929, 0.0415, 0.3079], ["Lu", 0.2342, 0.9261, 0.1804], ["O", 0.9211, 0.7722, 0.0326], ["O", 0.0708, 0.9279, 0.1034], ["O", 0.168, 0.4889, 0.3835], ["Ba", 0.9141, 0.5813, 0.9457], ["O", 0.0537, 0.9494, 0.8275], ["O", 0.824, 0.9016, 0.8292], ["O", 0.2946, 0.8418, 0.7626], ["O", 0.4704, 0.5684, 0.896], ["Ba", 0.0733, 0.081, 0.4814], ["O", 0.9901, 0.6966, 0.723], ["O", 0.7186, 0.5339, 0.8742], ["Ba", 0.4459, 0.7281, 0.1923], ["Lu", 0.9721, 0.2909, 0.9578], ["Ba", 0.7368, 0.6051, 0.3738], ["O", 0.2945, 0.3023, 0.2615], ["O", 0.5992, 0.9518, 0.518], ["Ba", 0.9139, 0.1973, 0.6945], ["O", 0.9118, 0.129, 0.9958], ["Ba", 0.8126, 0.9082, 0.4225], ["O", 0.5159, 0.2222, 0.6718], ["Lu", 0.2759, 0.2197, 0.9457], ["O", 0.4861, 0.63, 0.6404], ["Ba", 0.1449, 0.4349, 0.6884], ["O", 0.3035, 0.3516, 0.5466], ["O", 0.2932, 0.3328, 0.7992], ["Ba", 0.6327, 0.21, 0.4191], ["O", 0.4691, 0.7724, 0.4371], ["O", 0.0292, 0.2749, 0.3299], ["Lu", 0.6073, 0.5678, 0.0088], ["O", 0.4615, 0.5316, 0.1426], ["Ba", 0.0592, 0.1408, 0.1719], ["O", 0.0964, 0.6216, 0.0902], ["O", 0.2226, 0.6645, 0.5482], ["O", 0.6157, 0.7439, 0.0285], ["Ba", 0.285, 0.8784, 0.4552], ["Lu", 0.7586, 0.7698, 0.1391], ["O", 0.7486, 0.5835, 0.1356], ["O", 0.133, 0.2928, 0.0153], ["O", 0.7967, 0.2467, 0.5471], ["Lu", 0.1906, 0.3266, 0.4169], ["Lu", 0.5596, 0.9225, 0.3476], ["O", 0.5164, 0.2088, 0.237], ["Ba", 0.1565, 0.7764, 0.9442], ["Lu", 0.9254, 0.9499, 0.9734], ["Lu", 0.4231, 0.6908, 0.7839], ["O", 0.2975, 0.1025, 0.8177], ["Lu", 0.5734, 0.7824, 0.583], ["O", 0.6285, 0.3775, 0.0675], ["Lu", 0.2049, 0.9865, 0.7269], ["O", 0.1142, 0.8821, 0.6098], ["O", 0.5546, 0.8258, 0.7665], ["Lu", 0.1668, 0.7273, 0.6895], ["Ba", 0.8076, 0.5786, 0.6764], ["Lu", 0.9043, 0.3464, 0.4444], ["O", 0.2521, 0.0892, 0.5874], ["Ba", 0.1059, 0.4365, 0.1883], ["O", 0.9683, 0.3734, 0.8079], ["Ba", 0.0528, 0.6493, 0.4339], ["Ba", 0.5422, 0.3715, 0.8313], ["Lu", 0.766, 0.4152, 0.1599], ["O", 0.2909, 0.0919, 0.0841], ["Ba", 0.409, 0.9655, 0.9265], ["O", 0.8928, 0.5127, 0.4909], ["O", 0.8891, 0.7434, 0.2826], ["O", 0.735, 0.7322, 0.5448], ["O", 0.1643, 0.7971, 0.2877], ["O", 0.1973, 0.0535, 0.3096], ["Lu", 0.9482, 0.8761, 0.7059], ["O", 0.648, 0.7943, 0.2753], ["O", 0.6054, 0.031, 0.9091], ["O", 0.7648, 0.3756, 0.328], ["Lu", 0.3519, 0.1352, 0.2411], ["Lu", 0.6689, 0.8714, 0.9062], ["Ba", 0.6387, 0.0593, 0.6903], ["O", 0.4062, 0.9588, 0.2682], ["Lu", 0.3431, 0.2247, 0.6659], ["O", 0.8977, 0.9972, 0.5928], ["O", 0.7624, 0.9275, 0.0547], ["Lu", 0.4664, 0.3571, 0.1533]]}, "run_times": ["r²SCAN and HSE06 on the channel's crystal in our DFT code (4 atoms): 11 s on 16 vCPUs (Intel Xeon).", "melt, quench and vibrations of the glass with PET-MAD, 6 runs (90 atoms): 1,459 to 2,701 s each on 4 vCPUs (AMD EPYC).", "r²SCAN relaxation of the glass in our DFT code, 6 runs (90 atoms): 147 to 677 s each on 16 vCPUs (AMD EPYC, Intel Xeon).", "levels of the glass in our DFT code, once with HSE06 and twice with dielectric-dependent PBE0, 6 runs (90 atoms): 462 to 1,016 s each on 16 vCPUs (AMD EPYC, Intel Xeon).", "melt and quench of the insulator on the channel with PET-MAD, 10 runs (276 atoms): 1,076 to 1,989 s each on 16 vCPUs (AMD EPYC).", "r²SCAN relaxation of the stack in our DFT code, 10 runs (366 atoms): 608 to 1,109 s each on 16 vCPUs (AMD EPYC, Intel Xeon)."]}